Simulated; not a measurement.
{"formula": "EuC2", "space_group": "C2/c", "property": "magnetic moments under pressure", "method": {"name": "r²SCAN, from cells of slightly less and more volume with the shape and atoms relaxed, at 0 K", "program": "dft", "known_error": "In our tests of r²SCAN on three strongly magnetic metals, the net moment's fall with pressure was within 12% of the measured one in two of them, but three times too small in YFe₂, and in 29 crystals whose d ln m/d ln V was 1 or more, another meta-GGA found no magnetic order in half, and typically differed by a factor of two in the rest."}, "notes": ["The remaining notes are on the crystal's structure and ground state.", "A real form can lie above another if it is made at high pressure or temperature. DFT can also misrank two forms, as r²SCAN puts rutile above anatase, and hcp Co above bcc.", "r²SCAN puts Eu's filled 4f levels too high, which narrows the gap of a compound of divalent Eu or closes it, and its volume can be 5% too small. It also binds trivalent Eu too weakly, by about 0.6 eV for each Eu atom beyond its usual error, in our test against measurement.", "r²SCAN can choose the wrong magnetic order in a metal."], "caution": "The crystal's structure or ground state is in some doubt; see the notes after the results.", "structure": {"cell": {"a": 6.771, "b": 4.286, "c": 7.259, "beta": 105.57}, "sites": [["Eu", "4e", 0, 0.1812, 0.25], ["C", "8f", 0.2107, 0.361, 0.9451]], "relaxed_in": "r²SCAN", "starting_structure": "a calculated one from the Materials Project"}, "values": {"log_moment_slope_with_log_volume": 0.09, "hydrostatic_bulk_modulus_GPa": 51.6}, "ground_state": {"method": "r²SCAN", "program": "dft", "energy_above_hull_meV_per_atom": 44, "magnetic_order": "antiferromagnetic", "kind_of_order_is_decided_in_this_method": false}, "notes_on_the_results": {"notes": ["With 2% less and more volume (steps of 0.02 in ln V), and the shape and atoms relaxed, in the same magnetic order, the pressure changes by +1.08 and −0.98 GPa, which is a bulk modulus of 51.6 GPa. Each 1% of volume changes a by 0.34%, b by 0.30% and c by 0.40%, and the angles too.", "The integral of the spin density's size, which is 2.31 μB per atom, changes by −0.18% when squeezed and by +0.17% when stretched, so d ln m/d ln V is 0.09.", "The remaining notes are on the crystal's structure and ground state.", "Another structure of this formula, one from the Materials Project in space group I4/mmm, lies 7 meV per atom below the crystal.", "The magnetic order is undecided, since the lowest states are too close to rank with confidence.", "In its magnetic order, a distortion strains the crystal by up to 0.6% and shifts atoms by up to 0.02 Å, which is averaged out in the structure that is given."]}, "run_times": {"this_property": ["r²SCAN relaxation in a fixed cell, 11 runs (12 atoms, 468 k-points, spin-polarised): from 37 s (2 steps) to 83 s (4 steps) on 16 vCPUs (AMD EPYC), summing to 11 min."]}}